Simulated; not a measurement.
{"formula": "Hg6Si2O7", "space_group": "C2/m", "property": "point defect", "of": {"defect": "interstitial H"}, "method": {"name": "r²SCAN supercell at one k-point, searched from several starting structures in PBEsol, corrected for its size, and set against HSE06's band edges", "program": "VASP 6.6.1, with our DFT code for the band edges and the permittivity, and pydefect 0.10.1 for the correction", "known_error": "Hydrogen's levels were 0.07 eV from measured ones on average in eight semiconductors; formation energies were 0.5 eV off for Schottky and Frenkel pairs, nearly all in halides, and a like calculation of neutral oxygen vacancies was 0.8 eV off."}, "notes": ["Charges from +1 to −1 were calculated, in a supercell of 60 atoms whose images lie 9.8 Å apart. There, at one mean-value k-point, away from Γ, VASP relaxed 14 defect structures with PBEsol, and then, with r²SCAN, the best at each charge that the defect held. A relaxation stops, often at its first step in the second functional, once it is predicted to gain under 4 meV more in the first or 8 meV in the second, and that gain is counted. One that runs out of steps may have up to 50 meV left. The size correction (after Kumagai and Oba) uses a static permittivity of 10.2 to 12.5 by axis.", "Only its likeliest places were calculated, so a lower one may have been missed. Only the nearest neighbours are listed, so longer bonds may be left out.", "The remaining notes are on the crystal's structure and ground state.", "The gap in r²SCAN is typically 20 to 30% too narrow, by our tests."], "caution": "Some of these results are doubtful; see the notes after them.", "structure": {"cell": {"a": 11.818, "b": 7.634, "c": 6.1, "beta": 111.57}, "sites": [["Hg", "4i", 0.3853, 0, 0.9528], ["Hg", "8j", 0.116, 0.26, 0.5831], ["Si", "4i", 0.1474, 0, 0.1031], ["O", "2a", 0, 0, 0], ["O", "4i", 0.1944, 0, 0.8805], ["O", "8j", 0.1937, 0.1766, 0.262]], "relaxed_in": "r²SCAN", "starting_structure": "a measured one from the Crystallography Open Database"}, "values": {"host_band_gap_eV": 2.36, "stable_charges": [1, 0], "further_charges_may_be_stable": true, "transition_levels": [{"charges": "+1/0", "above_valence_band_eV": 2.3, "below_conduction_band_eV": 0.06, "kind": "shallow donor"}], "formation_energy_with_fermi_level_at_valence_band_top_eV": {"+1": -0.49, "0": 1.81}, "formation_energy_with_fermi_level_in_mid_gap_eV": 0.69, "growth_for_these_energies": {"chemical_potentials_from_elements_at_0_K_eV": {"H": -1.07}, "in_equilibrium_with": ["elemental Hg", "solid SiO₂ from the Materials Project", "solid H₂O from the Materials Project"]}}, "ground_state": {"method": "r²SCAN", "program": "our DFT code", "energy_above_hull_meV_per_atom": 0, "magnetic_order": "none"}, "notes_on_the_results": {"notes": ["Aligned by the mean electrostatic potential, HSE06's valence-band top lies 0.31 eV below r²SCAN's, and its conduction-band bottom 0.22 eV above r²SCAN's, whose gap is 1.83 eV with the supercell's settings. These values leave out spin–orbit coupling, which hardly changes the ground state's gap. Unless it is said below, a deep level stays put while those edges move, so its depth changes by that edge's shift.", "The level (+1/0) is shallow: no deeper state of its electron was found by a search that began in PBEsol, and a hydrogen-like model with a calculated band mass of 0.53 free-electron masses binds it by roughly 0.058 eV. It isn't clear whether one of its orbitals shifts with a band edge from r²SCAN to HSE06, which leaves its acceptor level (between 2.04 and 2.36 eV above the valence-band top) unsettled.", "At a charge of +1, it has 1 O at 1.01 Å, and one Hg atom has moved 0.9 Å away from it.", "By these energies the crystal can't form from O₂ at 1000 K and 1 bar (−1.10 eV for O), so the growth that needs the least of that gas is taken, whether or not it is the best. From H₂ gas at 1000 K and 1 bar, whatever else that would form, H⁺ costs −0.85 eV with the Fermi level at the valence-band top.", "In r²SCAN the lowest state at a charge of −1 came from the proton's own structure, and lies 0.30 eV below the best from the other starting structures. From +1 to that state the H stays bonded to O, and one Hg–O bond lengthens from 2.24 to 2.72 Å.", "These further numbers aren't settled. A state at a charge of −1 isn't counted, since a carrier is too loosely held for this method to be trusted on its energy. If it is counted, then by r²SCAN's own states, at +1, 0 and −1, (+1/−1) lies 0.10 eV below the conduction-band bottom. A carrier in a wide orbital is counted from its band edge there, and moves with it from r²SCAN to HSE06. The energy of so spread an electron depends on the cell. At its one k-point, the perfect crystal's lowest empty level lies 0.20 eV above the conduction-band bottom.", "Steam and hydrogen's other gaseous compounds are counted only as solids at 0 K, so in a crystal that hydrogen reduces easily the true formation energy is higher. With the Fermi level less than 0.49 eV above the valence-band top its energy is below zero, so it would form until it had pushed the Fermi level back."]}, "run_times": {"this_property": ["Our DFT code, r²SCAN single point, 2 runs (15 atoms): 9 s (36 k-points) and 12 s (150 k-points) on 4 vCPUs.", "Our DFT code, HSE06 single point with band energies (15 atoms, 36 k-points, bands at 4 k-points): 2.0 min on 16 vCPUs (Intel Xeon).", "Our DFT code, r²SCAN single point with band energies (15 atoms, 75 k-points, bands at 4 k-points): 19 s on 4 vCPUs (Intel Xeon).", "Our DFT code, r²SCAN DFPT Γ-point phonons, permittivity and Born charges with their ground state (15 atoms, 60 k-points, further k-points of its own for the field's response): 45 s on 16 vCPUs (AMD EPYC).", "pydefect, finite-size charge corrections, 15 runs: 2 to 3 s each on 4 vCPUs (Intel Xeon), summing to 35 s.", "Its runs, timed or not, include those on the perfect crystal, and any on an element, but not those behind its hull of competing phases."]}}